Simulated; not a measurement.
{"formula": "Ca13Mg2", "space_group": "P-1", "property": "plasma frequency and Fermi velocity", "method": {"name": "r²SCAN", "program": "The DFT code and BoltzTraP2 26.3.1", "known_error": "In our tests on 28 metals, its plasma frequencies missed the measured ones by 13% in the median and were mostly too high, most of all in the magnets Fe and FeSn, at 1.7 and 2.6 times the measured."}, "notes": ["The sums over the Fermi surface are at 300 K, without spin–orbit coupling. The plasma frequency is Drude's, unscreened. All electrons are taken to have one mean free path λ, which isn't calculated. Correlations that make electrons heavier are left out."], "caution": "Some of these results are doubtful; see the notes after them.", "values": {"plasma_frequency_eV": 3.16, "rms_fermi_velocity_1e5_m_per_s": 3.7, "resistivity_times_mean_free_path_1e-16_ohm_m2": 19.8, "lowest_plasma_frequency_eV": 2.9, "highest_plasma_frequency_eV": 3.53, "resistivity_times_mean_free_path_along_best_axis_1e-16_ohm_m2": 16.1, "resistivity_times_mean_free_path_along_worst_axis_1e-16_ohm_m2": 23.2}, "structure": {"cell": {"a": 6.865, "b": 9.03, "c": 10.614, "alpha": 70.14, "beta": 77.06, "gamma": 81.83}, "sites": [["Ca", "1a", 0, 0, 0], ["Ca", "2i", 0.0406, 0.4151, 0.7077], ["Ca", "2i", 0.2105, 0.1805, 0.2299], ["Ca", "2i", 0.2593, 0.5988, 0.9378], ["Ca", "2i", 0.2872, 1.0056, 0.6456], ["Ca", "2i", 0.4342, 0.3921, 0.4045], ["Ca", "2i", 0.478, 0.7991, 0.1498], ["Mg", "2i", 0.1456, 0.7883, 0.4642]], "relaxed_in": "r²SCAN", "starting_structure": "a calculated one from the Alexandria database"}, "ground_state": {"method": "r²SCAN", "program": "dft", "energy_above_hull_meV_per_atom": 31, "magnetic_order": "none"}, "notes_on_the_results": {"notes": ["The plasma frequency is 3.53 eV at 20° from c, 3.02 at 14° from [1−10] and 2.90 at 20° from [110], with a root mean square of 3.16. On their own k-mesh, these sums have 1.12 states per eV and atom at the Fermi level.", "The resistivity times λ is 16.1 × 10⁻¹⁶ Ω m² at 20° from c, 21.6 at 11° from [1−10] and 23.2 at 27° from [110], with a harmonic mean of 19.8.", "A check of the slopes at some points suggests that the interpolation makes the plasma frequency about 4% too low."]}, "run_times": {"this_property": ["r²SCAN single point with band energies, 20 runs (15 atoms, 90 k-points): from 23 s (bands at 62 k-points) to 2.3 min (bands at 1,522 k-points) on 16 vCPUs (AMD EPYC), summing to 28 min.", "BoltzTraP2, band interpolation and Boltzmann transport, 4 runs (15 atoms): from 3 s (12 bands, 62 irreducible k-points) to 11 s (13 bands, 1,464 irreducible k-points) on 4 vCPUs (AMD EPYC), summing to 21 s.", "BoltzTraP2, band interpolation and Boltzmann transport, 2 runs (15 atoms, 13 bands): 1.7 min (4,253 irreducible k-points) and 7.4 min (12,170 irreducible k-points) on 32 vCPUs.", "Together these used 12 vCPU-hours."]}}